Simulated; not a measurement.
{"formula": "CsGa3", "space_group": "I-4m2", "property": "Seebeck coefficient against doping and temperature", "of": {"carriers": "holes"}, "method": {"name": "Boltzmann equation at a constant relaxation time, on HSE06's bands with spin–orbit coupling, as our own script fitted them to its levels and r²SCAN's", "program": "The DFT code and BoltzTraP2 26.3.1", "known_error": "In our tests on 16 doped crystals with gaps under 1 eV in r²SCAN, it missed 66 measured coefficients by 20 μV/K in the median, and nine in ten by under 70."}, "notes": ["BoltzTraP2 interpolated the bands from 627 k-points that symmetry leaves distinct, and misses further points near the edges by about 3 meV.", "Each mass is that of one parabolic band with as many holes and the same conductivity or Seebeck coefficient. Those are of the holes alone, and count the undoped crystal's own among them.", "The values without an axis are for grains of all orientations side by side.", "While one sign of carrier conducts, the coefficient depends on how the relaxation time changes with energy, and not on its length. The second set of values has scattering in proportion to the density of states, which in doped crystals missed measurements by more, nearly always falling short, and sometimes had the wrong sign.", "The highest power factor is sought among the dopings of 10¹⁷ to 10²¹ per cm³ that give the coefficient the carriers' own sign, and leave the Fermi level within 0.5 eV of the gap.", "Doping only moves the Fermi level in the static crystal's bands, which is crude at 10²¹ per cm³. Phonon drag and polarons are left out, and whether the crystal can be so doped or so heated isn't calculated."], "caution": "Some of these results are doubtful; see the notes after them.", "values": {"net_doping_per_cm3": [1e+18, 1e+19, 1e+20, 1e+21], "seebeck_coefficient_microvolt_per_K": {"300 K": [525, 330, 157, 44], "600 K": [270, 417, 240, 75], "900 K": [70, 200, 274, 99]}, "seebeck_coefficient_with_scattering_by_density_of_states_microvolt_per_K": {"300 K": [440, 248, 92, -2], "600 K": [13, 323, 168, 35], "900 K": [-94, 16, 206, 76]}, "seebeck_coefficient_by_axis_microvolt_per_K": {"a": {"300 K": [524, 330, 157, 45], "600 K": [304, 420, 241, 77], "900 K": [107, 228, 277, 101]}, "c": {"300 K": [531, 336, 157, 24], "600 K": [15, 387, 227, 47], "900 K": [-155, -21, 240, 71]}}, "conductivity_over_relaxation_time_1e18_per_ohm_m_s": {"300 K": [0.15, 1.5, 14, 86], "600 K": [0.28, 1.2, 11, 72], "900 K": [1.7, 2.0, 8.6, 61]}, "conductivity_over_relaxation_time_by_axis_1e18_per_ohm_m_s": {"a": {"300 K": [0.21, 2.0, 19, 120], "600 K": [0.37, 1.6, 15, 100], "900 K": [2.2, 2.6, 12, 86]}, "c": {"300 K": [0.038, 0.38, 3.6, 20], "600 K": [0.1, 0.3, 2.7, 15], "900 K": [0.74, 0.68, 2.0, 12]}}, "undoped_seebeck_coefficient_microvolt_per_K": {"300 K": 144, "600 K": 93, "900 K": 53}, "undoped_seebeck_coefficient_with_scattering_by_density_of_states_microvolt_per_K": {"300 K": -246, "600 K": -143, "900 K": -105}, "undoped_seebeck_coefficient_by_axis_microvolt_per_K": {"a": {"300 K": 208, "600 K": 138, "900 K": 90}, "c": {"300 K": -257, "600 K": -173, "900 K": -168}}, "undoped_conductivity_over_relaxation_time_1e18_per_ohm_m_s": {"300 K": 0.0013, "600 K": 0.25, "900 K": 1.7}, "undoped_conductivity_over_relaxation_time_by_axis_1e18_per_ohm_m_s": {"a": {"300 K": 0.0017, "600 K": 0.32, "900 K": 2.2}, "c": {"300 K": 0.00056, "600 K": 0.11, "900 K": 0.76}}, "undoped_carriers_of_each_sign_per_cm3": {"300 K": 4900000000000000.0, "600 K": 1.2e+18, "900 K": 1e+19}, "fermi_level_below_the_valence_band_top_eV": {"300 K": [-0.09, -0.03, 0.05, 0.2], "600 K": [-0.22, -0.13, 0.0, 0.18], "900 K": [-0.25, -0.22, -0.07, 0.16]}, "conductivity_mass_in_electron_masses": {"300 K": [0.19, 0.19, 0.21, 0.33], "600 K": [0.25, 0.25, 0.26, 0.39], "900 K": [0.32, 0.32, 0.34, 0.46]}, "seebeck_mass_in_electron_masses": {"300 K": [1.3, 1.3, 1.4, 1.5], "600 K": [1.4, 1.4, 1.4, 1.3], "900 K": [1.4, 1.4, 1.4, 1.2]}, "highest_power_factor_over_relaxation_time_1e10_W_per_m_K2_s": {"300 K": 34, "600 K": 72, "900 K": 87}, "doping_at_that_power_factor_per_cm3": {"300 K": 1e+20, "600 K": 3e+20, "900 K": 4e+20}, "seebeck_coefficient_at_that_power_factor_microvolt_per_K": {"300 K": 133, "600 K": 167, "900 K": 179}, "gap_of_these_bands_eV": 0.43}, "structure": {"cell": {"a": 6.396, "c": 15.265}, "sites": [["Cs", "2a", 0, 0, 0], ["Cs", "4f", 0, 0.5, 0.1274], ["Ga", "2b", 0, 0, 0.5], ["Ga", "8i", 0.2091, 0, 0.2253], ["Ga", "8i", 0.3077, 0, 0.389]], "relaxed_in": "r²SCAN", "starting_structure": "a calculated one from the Materials Project"}, "ground_state": {"method": "r²SCAN", "program": "dft", "energy_above_hull_meV_per_atom": 0, "magnetic_order": "none"}, "notes_on_the_results": {"notes": ["The bands are r²SCAN's, corrected by a fit to HSE06's own levels at 35 k-points. Near the edges the fit misses a point that is left out of it by about 7 meV, on average.", "The bands have a gap of 0.43 eV, against a gap of 0.30 eV in r²SCAN with spin–orbit coupling.", "Within 0.3 eV of their top, the valence bands have maxima at a point near k = (0.38, 0.02, 1) (4 valleys, in one spin–orbit branch), at a point near k = (0.37, 0.37, 0) (4 valleys, 0.01 eV lower) and at a point near k = (0.38, 0.02, 1) (4 valleys, in one spin–orbit branch, 0.03 eV lower). Here k is in the reciprocal axes of the conventional cell. Valleys with a barrier of under 15 meV between them count as one. Where the coupling parts the spins, a valley that is named for a point may lie beside it.", "The undoped crystal's own electrons and holes change the coefficient by 10 μV/K or more up to 10¹⁹ per cm³ at 600 K and up to 10¹⁹ at 900 K, and the second set's often at heavier doping and lower temperature too. Those values hang on the gap, and on giving electrons and holes the same relaxation time.", "The undoped values hang on the gap, and the coefficient above all on the assumption that electrons and holes have the same relaxation time. At 300, 600 and 900 K the two sets disagree even in its sign, so the bands alone don't settle it. At 300 K they hold only for a perfect crystal, since a real one's defects can outnumber so few carriers.", "The remaining notes are on the crystal's structure and ground state.", "In r²SCAN, a gap as narrow as this crystal's is often half the real one, or less."]}, "run_times": {"this_property": ["r²SCAN+SOC single point with band energies, 12 runs (12 atoms, 75 k-points): from 16 s (bands at 5 k-points) to 84 s (bands at 87 k-points) on 16 vCPUs (Intel Xeon), summing to 10 min.", "Gaussian-process model of a hybrid's correction to the bands, 3 runs: 3 s each on 4 vCPUs (AMD EPYC), summing to 9 s.", "HSE06+SOC single point with band energies, 3 runs (12 atoms, 16 k-points, light settings): from 96 s to 5.3 min (both of those: bands at 9 k-points) on 16 vCPUs, summing to 12 min.", "BoltzTraP2, band interpolation and Boltzmann transport (12 atoms, 18 bands, 627 irreducible k-points): 10 s on 4 vCPUs (AMD EPYC).", "BoltzTraP2, band interpolation and search for valleys (12 atoms, 18 bands, 627 irreducible k-points): 9 s on 4 vCPUs (AMD EPYC).", "Together these used 5.9 vCPU-hours."]}}